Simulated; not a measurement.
{"formula": "Ni", "space_group": "Fm-3m", "property": "relaxed structure and ground state", "method": {"name": "PBE", "program": "dft", "in_general": "The crystal is relaxed with density functional theory in a plane-wave PAW code, using PBE, a GGA functional, with spin. DFT starts from a learned potential's guess (PET-MAD or PET-OMat) where that lies near the starting structure, and from the starting structure too where the guess goes far. A few collinear magnetic orders are tried wherever a moment survives, and the relaxation keeps the starting symmetry unless such an order lowers it. All this is at 0 K, for perfectly ordered crystals, without zero-point energy, spin–orbit coupling, a Hubbard U or long-range dispersion forces."}, "values": {"volume_Å3_per_atom": 10.89, "density_g_per_cm3": 8.95, "formation_energy_eV_per_atom": 0.0, "band_gap_eV": 0.0, "magnetic_order": "ferromagnetic", "net_spin_moment_μB_per_formula_unit": 0.64, "largest_atomic_spin_moment_μB": 0.68}, "structure": {"cell": {"a": 3.518}, "sites": [["Ni", "4a", 0, 0, 0]], "relaxed_in": "PBE", "starting_structure": "a measured one from the Crystallography Open Database", "before_relaxation": {"space_group": "Fm-3m", "cell": {"a": 3.524}, "sites": [["Ni", "4a", 0, 0, 0]]}}, "measured": ["Measured at 293 K: a = 3.524 Å (Suh et al., Journal of Materials Science, 1988; COD 9013024). The relaxed volume is 0.5% smaller."], "notes_on_the_results": {"notes": ["Relaxed Ni: space group Fm-3m, 1 atom in the primitive cell, 10.89 Å³ per atom, 8.95 g/cm³", "Neighbours: Ni has 12 Ni at 2.49 Å [cuboctahedron].", "Formation energy: 0.000 eV per atom, from ferromagnetic fcc Ni (space group Fm-3m).", "Magnetism: ferromagnetic, with a net moment of 0.64 μB per formula unit (μ₀M = 0.686 T). The moments within atomic spheres, whose radii are about 0.4 of each atom's shortest bond and so grow with it, are Ni 0.68 μB.", "This is the lowest state found from eight collinear starts. On the structure relaxed from parallel spins, rougher runs with fewer k-points give the states these energies in meV per Ni, by the share of Ni–Ni pairs that are opposed: parallel, 0; 1/4 at 2.49 Å (0.5 μB on Ni), +45; half at 2.49 Å (0.3 μB on Ni), +56; 1/3 at 2.49 Å (0.4 μB on Ni), +56. With each relaxed and with the full k-points, the best other state of short period lies 56 meV per Ni higher. An order that turns over less often, as with two layers up and two down, or unevenly, as with one spin in four, lies closer to parallel spins, at +45 meV per Ni in the rougher runs, but isn't counted as the best other state. The list leaves out further states, from +58 up.", "Band gap (PBE): none, so it is a metal. The density of states at the Fermi level, averaged over about 0.1 eV, is 1.70 per eV per atom. Its spin polarisation is 80%, in favour of the minority spin."]}, "run_times": {"this_calculation": ["PBE single point, 12 runs: from 1 s (1 atom, 17×17×17 k-mesh, light settings) to 25 s (4 atoms, 1,728 k-points, spin-polarised, light settings) on 4 vCPUs, summing to 69 s.", "PBE single point (4 atoms, 1,728 k-points, spin-polarised, light settings): 9 s on 16 vCPUs (AMD EPYC).", "PBE relaxation, 2 runs (1 atom, spin-polarised): 5 s (20×20×20 k-mesh, 5 steps) and 9 s (27×27×27 k-mesh, 4 steps) on 4 vCPUs (AMD EPYC).", "PBE relaxation (2 atoms, 10,584 k-points, spin-polarised, 5 steps): 11 s on 16 vCPUs (AMD EPYC).", "PBE single point with band energies (1 atom, 27×27×27 k-mesh, bands at 515 k-points, spin-polarised): 5 s on 4 vCPUs (AMD EPYC).", "Together these used 11 vCPU-minutes."]}}